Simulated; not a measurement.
{"material": "amorphous SiO₂/largely crystalline HfO₂ with an oxide layer of 50% Gd and 50% Ho", "family": "dipole layers between amorphous silica and largely crystalline hafnia", "design": {"dopant": "Ho", "codopant": "Gd", "share": 50}, "added_cations_1e14_per_cm2": {"Gd": 3.63, "Ho": 3.63}, "method": "Learned potentials made this structure. NEP89 quenched the two films, and PET-MAD relaxed them, and then, with every mass set to 25 u, melted the middle of the stack at 5000 K, held it at 3200 K for 4.5 ps, cooled it to 1400 K in 9 ps and then to 100 K, and relaxed it. r²SCAN in VASP at 420 eV (PAW, Γ point, dipole correction) then relaxed it for up to 12 steps, towards 0.12 eV/Å. Atoms tagged 0 stayed where the potentials put them, and those tagged 2 moved as one body. A threshold shift is the vacuum step of a blank, which is the same stack with a layer of HfO₂, less this stack's. The learned potential is poor for open 4f shells, so it melted Y in place of Gd, and only the DFT relaxation tells the two apart. There Gd is trivalent, with its 4f electrons held in the core, so their levels are left out of the gap. The learned potential is poor for open 4f shells, so it melted Y in place of Ho, and only the DFT relaxation tells the two apart. There Ho is trivalent, with its 4f electrons held in the core, so their levels are left out of the gap. Our DFT code has no PAW file of Eu, Gd or Yb with 4f in the core, so VASP calculated these cells. The undoped ones are our DFT code's.", "check_against_measurements": "This method missed its check: for six elements, differences between mean shifts were 0.32 V off, where 0.25 was allowed and predicting no change gives 0.44. That supports a large change's direction, and not its size. The other quantities are unchecked. Measured with Gd alone, in other stacks: about −0.35 V from a cap of unknown dose, though +0.11 V without the gate's silicon overlayer (Caraveo-Frescas et al., Applied Physics Letters, 2012). No measured shift was compared for Ho.", "limits": "There is no silicon channel, gate metal or fixed charge, and the layer was put at the interface by hand. The potentials have no explicit long-range electrostatics. PET-MAD's energies favour large dipoles more than r²SCAN's do, so it probably exaggerates differences between layers. The slab's free faces can set its gap. The melt's height is fixed by an assumed volume for each oxide, which the added thickness mostly repeats.", "note": "This is one small glass. Its step scatters from glass to glass by 0.6 to 1.2 V, depending on the layer, so only the mean of many is a prediction. A state's shares are of its weight inside VASP's PAW spheres, and another division would give other shares.", "caution": "Some of these results are doubtful; see the notes after them.", "zero_of_the_shifts": "The blank only adds HfO₂ to HfO₂, which should shift nothing, yet its vacuum step lies 0.26 ± 0.05 V from that of the stack with no layer, for an unknown cause. So the zero of these shifts is unsure by about that much, and those from the blank were mostly more negative than the measured ones.", "threshold_shift_of_all_cells_V": {"mean": -0.358, "standard_error": 0.07, "cells": 127, "mean_from_the_stack_with_no_layer": -0.099}, "r2SCAN": {"vacuum_step_hafnia_less_silica_eV": -0.812, "slab_gap_eV": 4.253, "highest_filled_state_shares": {"Si": 0.0, "O": 0.95, "Hf": 0.05, "Gd": 0.0, "Ho": 0.0}, "lowest_empty_state_shares": {"Si": 0.02, "O": 0.24, "Hf": 0.35, "Gd": 0.13, "Ho": 0.26}, "threshold_shift_V": -1.27, "largest_force_left_eV_per_angstrom": 0.095, "dopants": {"Gd": {"effective_coordination_number": 4.66, "oxygen_bond_angstrom": 2.275, "share_of_its_oxygens_on_Si": 0.38, "share_of_its_oxygens_on_Hf": 0.62}, "Ho": {"effective_coordination_number": 4.99, "oxygen_bond_angstrom": 2.239, "share_of_its_oxygens_on_Si": 0.56, "share_of_its_oxygens_on_Hf": 0.5}}, "Si_O_Si_bridges": 41, "oxygens_on_one_Si": 14, "O_O_bonds": 0}, "structure_from_the_learned_potentials": {"cell_angstrom": [10.5, 10.5, 29.0], "elements": "Si Si Si O O Si O Si O O O O O Si O Si O Si O O O Si O O Si O O O O O Si Si Si O Si Si O Si O O O O Si O Si O O O O O Si Si O O O Si Si O O O Si O O Si O O O O O O O O Hf O O O Hf O O O O O O O O O O O Hf Hf O O O O Hf O Hf Hf Hf Hf Hf O O O O Hf O Hf O Hf Hf O O O O Hf O O Hf O Hf Hf Hf O O Hf Hf O Hf Hf O O O O Hf O O O O O O O O O Gd Gd O O O Ho O Gd O O O Gd Ho O O Ho O O Ho O", "tags": "10000010011110101010001000001111110011000001101000111111111011110110100012221221221222211111122111212121121212221121112221122111221221211122122111111111111111111111", "positions_angstrom": [[4.534, 5.153, 11.416], [4.351, 6.326, 8.682], [2.448, 8.462, 7.834], [2.838, 4.144, 5.994], [7.627, 9.33, 5.136], [5.653, 1.527, 7.583], [5.203, 0.686, 8.885], [7.677, 0.293, 5.83], [6.146, 0.677, 6.264], [9.833, 3.67, 9.972], [8.057, 6.976, 12.406], [3.941, 6.14, 10.253], [7.562, 10.055, 14.113], [7.079, 5.138, 5.936], [8.386, 9.954, 11.565], [1.261, 4.443, 6.243], [1.55, 5.565, 14.798], [0.442, 7.311, 6.184], [3.901, 9.59, 10.729], [1.574, 8.473, 6.45], [0.241, 3.421, 5.442], [9.214, 2.897, 5.759], [0.403, 4.776, 12.445], [8.537, 1.519, 5.1], [8.112, 7.9, 5.766], [5.745, 7.101, 8.524], [7.882, 7.853, 7.387], [10.353, 6.924, 7.635], [1.923, 3.831, 10.184], [0.441, 10.377, 11.106], [0.12, 7.468, 9.148], [9.531, 10.096, 10.413], [7.021, 6.733, 11.216], [0.408, 6.076, 9.922], [7.291, 6.694, 8.376], [4.309, 4.074, 6.672], [5.864, 10.441, 12.18], [8.355, 6.07, 13.711], [3.362, 9.729, 8.182], [4.557, 2.524, 6.984], [8.149, 4.062, 5.374], [8.451, 0.153, 7.248], [8.473, 1.536, 8.116], [9.583, 8.608, 9.684], [3.819, 0.137, 9.453], [7.405, 5.312, 7.528], [1.516, 8.33, 9.163], [3.285, 7.091, 7.748], [7.002, 2.208, 8.186], [9.685, 7.836, 5.332], [5.036, 9.094, 11.87], [0.799, 5.955, 13.386], [7.885, 6.582, 9.852], [4.119, 5.45, 12.916], [1.608, 7.278, 12.93], [7.431, 0.186, 12.639], [1.649, 1.721, 13.796], [9.065, 0.917, 9.525], [7.642, 1.818, 12.551], [4.376, 4.826, 8.107], [2.847, 2.771, 10.944], [6.184, 5.328, 11.378], [1.922, 0.15, 13.737], [0.599, 4.489, 9.456], [0.984, 4.418, 7.863], [2.991, 1.401, 10.039], [2.312, 2.38, 12.424], [9.368, 2.627, 7.356], [9.881, 6.525, 14.15], [7.318, 6.586, 5.202], [1.026, 5.926, 5.606], [5.529, 4.662, 5.746], [0.295, 6.571, 16.203], [3.816, 6.4, 22.078], [6.304, 1.153, 23.837], [3.816, 9.899, 22.08], [6.122, 3.036, 19.677], [6.346, 6.4, 21.88], [1.099, 6.396, 21.901], [5.054, 4.662, 20.272], [6.303, 4.651, 23.834], [3.504, 1.146, 23.898], [5.162, 1.203, 20.247], [8.743, 8.147, 23.9], [1.058, 4.646, 23.857], [6.303, 8.156, 23.83], [9.073, 2.893, 22.086], [0.115, 9.814, 18.327], [5.929, 10.101, 19.274], [3.855, 7.808, 17.728], [5.59, 8.181, 20.092], [10.3, 4.686, 20.254], [5.026, 2.624, 17.814], [6.345, 9.907, 21.876], [2.355, 6.397, 23.481], [8.04, 9.546, 19.088], [1.358, 6.227, 19.855], [9.026, 4.706, 18.597], [10.191, 1.144, 22.381], [9.249, 0.799, 18.683], [7.596, 9.898, 23.465], [2.55, 7.71, 19.329], [1.1, 9.898, 21.9], [2.295, 1.483, 19.126], [10.119, 2.876, 18.251], [2.355, 2.895, 23.48], [4.075, 9.653, 18.44], [10.188, 4.644, 22.383], [5.137, 7.685, 16.012], [7.596, 6.397, 23.468], [2.355, 9.897, 23.481], [9.072, 9.895, 22.084], [5.058, 6.248, 18.216], [7.268, 3.802, 17.728], [6.348, 2.896, 21.878], [1.166, 2.9, 19.731], [4.558, 4.692, 15.596], [10.427, 7.936, 20.288], [7.596, 2.894, 23.467], [3.503, 8.147, 23.897], [4.934, 4.649, 22.361], [3.885, 2.956, 16.194], [6.3, 6.256, 19.824], [1.1, 2.891, 21.898], [3.819, 2.898, 22.082], [9.397, 8.179, 18.598], [6.791, 1.825, 16.791], [2.223, 4.55, 19.266], [4.933, 8.151, 22.359], [4.936, 1.149, 22.361], [6.345, 10.327, 17.154], [1.059, 8.148, 23.858], [8.742, 4.644, 23.898], [7.624, 2.968, 15.289], [10.189, 8.147, 22.383], [7.594, 4.544, 20.047], [10.346, 1.235, 20.298], [0.089, 6.366, 18.248], [1.06, 1.148, 23.858], [8.746, 1.143, 23.899], [7.336, 1.503, 18.957], [9.073, 6.396, 22.088], [3.502, 4.648, 23.896], [0.061, 2.148, 13.8], [9.781, 2.824, 15.794], [1.963, 9.284, 12.146], [4.3, 3.537, 11.14], [5.999, 7.98, 11.21], [8.204, 4.52, 13.257], [6.321, 5.544, 16.576], [5.242, 1.996, 15.214], [1.908, 9.958, 19.676], [2.281, 7.377, 16.496], [7.861, 6.59, 18.445], [9.634, 4.914, 16.469], [7.22, 8.82, 15.755], [6.374, 3.212, 13.615], [4.09, 8.537, 13.032], [9.373, 8.017, 16.505], [3.544, 6.825, 14.487], [2.2, 2.383, 15.216], [8.788, 1.127, 16.726], [9.578, 3.149, 12.01], [7.362, 6.52, 14.899]]}, "structure_after_r2SCAN": {"cell_angstrom": [10.5, 10.5, 29.0], "elements": "Si Si Si O O Si O Si O O O O O Si O Si O Si O O O Si O O Si O O O O O Si Si Si O Si Si O Si O O O O Si O Si O O O O O Si Si O O O Si Si O O O Si O O Si O O O O O O O O Hf O O O Hf O O O O O O O O O O O Hf Hf O O O O Hf O Hf Hf Hf Hf Hf O O O O Hf O Hf O Hf Hf O O O O Hf O O Hf O Hf Hf Hf O O Hf Hf O Hf Hf O O O O Hf O O O O O O O O O Gd Gd O O O Ho O Gd O O O Gd Ho O O Ho O O Ho O", "tags": "10000010011110101010001000001111110011000001101000111111111011110110100012221221221222211111122111212121121212221121112221122111221221211122122111111111111111111111", "positions_angstrom": [[4.596, 5.14, 11.376], [4.351, 6.326, 8.682], [2.448, 8.462, 7.834], [2.838, 4.144, 5.994], [7.627, 9.33, 5.136], [5.653, 1.527, 7.583], [5.218, 0.671, 8.878], [7.677, 0.293, 5.83], [6.146, 0.677, 6.264], [9.822, 3.682, 9.954], [8.072, 7.025, 12.379], [3.944, 6.148, 10.257], [7.557, 10.175, 14.088], [7.079, 5.138, 5.936], [8.366, 10.011, 11.549], [1.261, 4.443, 6.243], [1.569, 5.512, 14.762], [0.442, 7.311, 6.184], [3.906, 9.586, 10.715], [1.574, 8.473, 6.45], [0.241, 3.421, 5.442], [9.214, 2.897, 5.759], [0.4, 4.74, 12.406], [8.537, 1.519, 5.1], [8.112, 7.9, 5.766], [5.745, 7.101, 8.524], [7.882, 7.853, 7.387], [10.353, 6.924, 7.635], [1.919, 3.824, 10.177], [0.438, 10.407, 11.101], [0.113, 7.474, 9.152], [9.528, 10.121, 10.415], [7.057, 6.763, 11.175], [0.422, 6.084, 9.917], [7.291, 6.694, 8.376], [4.309, 4.074, 6.672], [5.842, 10.442, 12.153], [8.379, 6.106, 13.675], [3.362, 9.729, 8.182], [4.557, 2.524, 6.984], [8.149, 4.062, 5.374], [8.451, 0.153, 7.248], [8.473, 1.536, 8.116], [9.59, 8.628, 9.69], [3.827, 0.136, 9.447], [7.405, 5.312, 7.528], [1.512, 8.333, 9.156], [3.285, 7.091, 7.748], [7.002, 2.208, 8.186], [9.685, 7.836, 5.332], [5.046, 9.078, 11.841], [0.832, 5.906, 13.348], [7.941, 6.608, 9.825], [4.272, 5.369, 12.916], [1.682, 7.204, 12.892], [7.394, 0.258, 12.6], [1.673, 1.748, 13.745], [9.072, 0.931, 9.515], [7.559, 1.89, 12.49], [4.376, 4.826, 8.107], [2.88, 2.781, 10.913], [6.234, 5.346, 11.277], [1.934, 0.172, 13.713], [0.599, 4.492, 9.457], [0.984, 4.418, 7.863], [3.001, 1.408, 10.011], [2.423, 2.396, 12.416], [9.368, 2.627, 7.356], [9.922, 6.531, 14.084], [7.318, 6.586, 5.202], [1.026, 5.926, 5.606], [5.529, 4.662, 5.746], [0.326, 6.607, 16.12], [3.875, 6.45, 21.952], [6.362, 1.204, 23.712], [3.875, 9.95, 21.954], [6.154, 3.081, 19.578], [6.404, 6.451, 21.755], [1.157, 6.446, 21.776], [5.103, 4.712, 20.16], [6.361, 4.702, 23.709], [3.563, 1.196, 23.772], [5.182, 1.256, 20.137], [8.802, 8.198, 23.775], [1.117, 4.697, 23.732], [6.362, 8.207, 23.705], [9.132, 2.943, 21.96], [0.109, 9.871, 18.207], [5.957, 10.154, 19.179], [3.881, 7.851, 17.619], [5.636, 8.231, 19.996], [10.33, 4.745, 20.139], [5.066, 2.692, 17.729], [6.404, 9.957, 21.751], [2.414, 6.447, 23.355], [8.05, 9.584, 18.921], [1.373, 6.285, 19.74], [9.047, 4.766, 18.496], [10.249, 1.195, 22.255], [9.255, 0.849, 18.58], [7.655, 9.948, 23.34], [2.566, 7.744, 19.189], [1.159, 9.948, 21.774], [2.275, 1.591, 18.87], [10.111, 2.931, 18.164], [2.414, 2.946, 23.355], [4.113, 9.685, 18.351], [10.246, 4.695, 22.258], [5.15, 7.699, 15.924], [7.655, 6.448, 23.342], [2.414, 9.948, 23.356], [9.131, 9.946, 21.958], [5.092, 6.312, 18.122], [7.3, 3.847, 17.627], [6.406, 2.946, 21.752], [1.166, 2.962, 19.604], [4.545, 4.745, 15.582], [10.455, 7.985, 20.169], [7.654, 2.944, 23.341], [3.562, 8.197, 23.771], [4.993, 4.7, 22.236], [3.869, 3.003, 16.161], [6.336, 6.312, 19.715], [1.159, 2.942, 21.773], [3.877, 2.949, 21.956], [9.431, 8.232, 18.478], [6.795, 1.893, 16.698], [2.211, 4.608, 19.135], [4.992, 8.201, 22.234], [4.994, 1.2, 22.235], [6.319, 10.42, 17.07], [1.118, 8.199, 23.732], [8.801, 4.694, 23.773], [7.615, 3.026, 15.199], [10.248, 8.198, 22.257], [7.622, 4.599, 19.927], [10.403, 1.27, 20.177], [0.112, 6.427, 18.142], [1.118, 1.199, 23.732], [8.804, 1.194, 23.774], [7.353, 1.544, 18.874], [9.132, 6.447, 21.963], [3.561, 4.699, 23.77], [0.084, 2.168, 13.67], [9.814, 2.88, 15.698], [1.953, 9.26, 12.142], [4.339, 3.543, 11.049], [6.027, 8.002, 11.146], [8.193, 4.566, 13.202], [6.33, 5.574, 16.509], [5.224, 2.094, 15.143], [1.938, 10.039, 19.537], [2.319, 7.394, 16.383], [7.885, 6.644, 18.34], [9.64, 4.973, 16.394], [7.233, 8.877, 15.71], [6.339, 3.295, 13.58], [4.134, 8.474, 13.003], [9.432, 8.057, 16.405], [3.583, 6.768, 14.446], [2.183, 2.43, 15.171], [8.778, 1.188, 16.649], [9.513, 3.182, 11.974], [7.396, 6.55, 14.868]]}, "notes_on_the_results": {"known_limit": "Where our DFT code holds a lanthanide's 4f shell in the core, it uses pslibrary's PAW files with an added f projector. That projector was set by agreement with VASP, so a repeat in VASP isn't wholly independent. "}, "run_times": ["melt and quench of 2 cells with the learned potential PET-MAD, 64 runs (164 atoms): 2,110 to 5,670 s each on 4 vCPUs (AMD EPYC, Intel Xeon).", "r²SCAN relaxation in VASP, 128 runs (164 atoms): 1,532 to 10,243 s each on 16 vCPUs (AMD EPYC, Intel Xeon).", "HSE06 single point in VASP, 4 runs (164 atoms): 1,679 to 2,540 s each on 16 vCPUs (AMD EPYC, Intel Xeon)."]}